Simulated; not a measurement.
{"film": "Mo5Si3", "face": "Mo₅Si₃(110)", "precursor": "Mo(PF3)6", "co_reactants": ["SiH4"], "about": "A calculated cycle of thermal atomic layer deposition (ALD), in growth on one face of the film itself, so it says nothing of nucleation on another material. Its values are calculated, and use a measurement only where they say so. The precursor and the process may never have been tried, and volatility wasn't calculated. * marks an adsorbed species, (g) a gas and (s) a solid. Formulas show which atoms are joined, and no multiple bonds.", "caveat": "In rev-vdW-DF2's tests of this slab with Cl, CO and an adatom, a finer k-mesh than the energies' moved an energy of adsorption by up to 0.01 eV (0.7%), a wider cell (where the site was the same) by 0.010 eV (0.5%), and more held layers by 0.11 eV (5.8%), where the percentages are of those energies' mean size.", "conditions": "Mo(PF3)6 at 10 Pa for 2 s, then SiH4 at 100 Pa for 10 s, each followed by 5 s in vacuum.", "method": {"slab": "The slab was cut from the crystal at rev-vdW-DF2's lattice (a = 9.661, c = 4.905 Å), and is 6.8 Å thick, with its lowest 39% of atoms held and Si outermost. In rev-vdW-DF2 it had the lowest surface energy of 18 endings of 3 low-index faces that aren't polar, each in its smallest cell, at chemical potentials midway between those of the film's equilibria with its two neighbouring solids.", "dft": "Plane-wave PAW DFT in our DFT code. Each adsorbed fragment and each step was calculated alone on a slab about 11 to 14 Å wide. Learned potentials proposed poses and paths, and rev-vdW-DF2 gave the structures and the adsorbates' harmonic vibrations. r²SCAN+rVV10, optB88-vdW and RPBE are single points on those. optB88-vdW is close kin to rev-vdW-DF2, so their agreement shows little. RPBE has no dispersion, and can leave a molecule unbound on those structures, which acts as a false barrier to its landing, so its kinetics means little for bulky precursors.", "network": "The steps were listed by rule: the loss of each ligand, the scissions of small fragments, chosen transfers of H and of ligands, and the ways to volatile products. A step outside that list may be faster. A metal complex or silane that any of our cycles doses is taken only in the pose in which it lands, even where a step makes it on the face. Some have a form that is lower by 0.2 to about 2 eV, so such a step can be far too slow.", "rates": "Harmonic transition-state theory, on the adsorbates' own modes less a saddle's lowest, with those under 50 cm⁻¹ raised to that, and ideal gases with their full entropy. There's no tunnelling, and equivalent paths count once. Diffusion and a molecule's landing in its adsorbed state are assumed to have no barrier. An atom joins or leaves a solid, with no barrier, as a bare adatom. On a flat face a lone one usually lies well above the solid, so the last ligand may leave more easily at a real step or island. A metal atom can also do so with one of the face's O, as at a kink, and in a further run with one halogen. Either can give etching, which may or may not be real. Where DFT's layers of a compound film's own elements, or of Al or Zn, gather into islands, atoms also pass straight between those and the solids, which can speed etching as well as growth, though a step's values are a lone adatom's. Other atoms first have to leave theirs.", "simulation": "Our own mean-field rate equations, with 15 sites a nm² and nothing fitted to measurements, ran from the clean face for up to 100 cycles. Residues can go on building up for thousands, so even a growth that isn't marked as still changing may later fall, or stop. By-products never return, one with a metal, Si or B but no C or H leaves no faster than its vapour pressure in that functional allows (where it isn't also a reactant, and the calculated solids and 100 Pa of O2 can make it up; RPBE's is often many powers of ten above the others', and can give false etching), and the face keeps its structure. In a cycle, residues stay on top and block the face, and a solid that their chemical potentials favour is only noted. The precursor was also run by itself, on the steps that all its cycles on this face share, and once more with its metal's carbides, nitrides, oxides and phosphides free to grow and one atomic layer of the film within reach. Any carbon of its own can also become graphite, with no barrier, in a third such run, and in no other. In those three its own O, and its N except on a nitride, are crowded as its other fragments are. No other solid has a surface of its own, so the model can miss the growth of an oxide that ends a real window. The cycles ended sooner only where they repeated exactly, or were very slow to integrate. Any others are marked as still changing if their deposit varied by over 5% plus 0.005 atoms a nm² in the last 30, unless they swing. A swing's mean can depend on the time steps. The metal and each calculated compound of the film's two elements can grow, with no barrier to nucleation or to mixing, though a bare metal atom reaches a compound only through its pure solid, and one atomic layer of the earlier film can react in each cycle, or in the whole of a reactant's run by itself. Many windows rest on that depth. Si or B that nothing takes up stays adsorbed, so its dose limits itself by assumption. Bare foreign adatoms that are under 1e-20 a site name no solid, unless the face also holds islands of them, or bare carbon chains.", "crowding": "A fragment's binding weakens as in DFT's layers of it, or of one with the same two or more atoms other than H, and steeply beyond the densest, which a small cell can make too sharp for a large ligand. Any other, and NH3, is raised by the layer's spreading pressure times its van der Waals footprint, and if it's volatile by at most its binding. Any attraction in DFT's layers is left out, unless single atoms gather into islands. A gas with a calculated vapour pressure counts as volatile above 1e-4 Pa, a sharp switch that can itself start or stop the growth. Only this cycle's own layers lend their curves, so another cycle on this face may crowd the same fragment differently. A molecule that may lie on top of the layer takes almost no room, so one that evaporates slowly can pile up past a layer. A metal complex's saddle is raised as its reactants are, and any other by the mean of its two sides. There are no hydrogen bonds between unlike species, so NH3 and H2O are hindered too much. In 5678 of our rev-vdW-DF2 calculations of a fragment or a saddle in a layer of another, made after this rule was chosen, the mean rise was 0.52 eV, and 0.80 eV by this rule, whose mean error was 0.50 eV (77% of the rises' mean size). 40% of those layers were of O, CO, Cl or F, and 75% on pure metals. A full layer can jam, since a step's products need their whole size in it, which can give a false lack of growth. Growth can be very sensitive to those sizes: making one residue 7% smaller cut one cycle's a hundredfold, and giving fragments that differ only in H their own sizes, in place of one, moved some onsets by over 200 K, in several functionals alike. The model also assumes that H crowds only H, that bare metal atoms crowd only each other, that a co-reactant's own O, N, halogen, Si, B, Al or Zn species crowd only each other (but for O beside a halide or oxide precursor), and that all the rest crowd each other. In DFT's layers those groups do crowd each other. The assumption stands in for a real layer's defects and for reactions on top of it, so the groups' amounts can add up to more than a real face holds. One further run has a single group."}, "checks_against_measurements": ["This model missed our pass mark against published processes (70% of each outcome right, and temperatures within 50 K, better than guessing their median and 75% in order). So did an earlier version, whose cases guided its changes. It ran at its own doses, on flat faces, and is fitted to no case, but wasn't built blind to any. Growth counted, self-limited or not, at any temperature that the paper tried, unless one foreign solid stayed favoured. The figures are rev-vdW-DF2's. Its new cases are too few for a pass. Of 6 processes that grew the metal, it grew it in 3, but all of those are just old cases with one more dose. In 6 that grew an oxide or a nitride, it grew no metal, but nothing else either. For 7 precursors, its temperatures of decomposition were a mean 219 K from the published ones (42% of the absolute temperature; +162 K with its sign), or 120 K (23%; +40 K) if their carbon can become graphite, against 85 K for guessing their median. Many of the published ones are only upper bounds, and one is disputed. On the old cases, which are no test of the changes, it grew the metal in 19 of the 24 that did (RPBE in 4, and rev-vdW-DF2 in 2 if every adsorbate crowds every other), and wrongly in 3 of the 11 that didn't. It was off by 78 K (16%; +58 K) in 18 lowest reported temperatures of growth, against 47 K for guessing, and by 267 K (50%; +255 K) in 8 of decomposition, or 126 K (24%; +37 K) with graphite, against 86 K. Temperatures outside 50 to 650 °C count as those ends, and without graphite 9 of the 15 precursors didn't decompose below 650 °C. Most of the processes that grew the metal burn the ligands of Ru, Rh or Ir, and none confirms the model's growth from a chloride, or of a silicide or an aluminide.", "The model also missed our pass mark on published processes for Co, Cu, Ni, Pt, W and four nitrides, with no silicide or aluminide among them. They were listed beforehand, but the model was then changed after runs on closely related cycles, and a few weren't calculated. In rev-vdW-DF2 it grew the metal in 13 of 15 that did (7 if every adsorbate crowds every other, and 4 in RPBE), though two of those were only a Cu precursor's own decomposition. The count stayed at 13 until more of nitrogen's steps were added, which made it 14, but that came after these results had been seen, so the gain is no test. It grew the metal in just 2 of 12 more that had been set aside as poorer tests. It grew a conducting nitride in 2 of 10 that did, and only from 450 °C. Of 28 that gave an oxide, another nitride or nothing, it wrongly grew the conductor in 11 (4 with that crowding), and nothing in 14. With O₂ or O₃ as the only co-reactant, all 12 processes of Co, Cu, Ni and W really gave oxides, but it gave the metal in 7. It was off by a mean 122 K (23% of the absolute temperature; +89 K with its sign) in 11 lowest reported temperatures of growth, most of all on the nitrides, against 79 K for guessing their median. In 11 temperatures of decomposition, many only bounds and none on Cu or Ni, it was off by 264 K (51%; +264 K), or 135 K (26%; +84 K) with graphite, against 66 K. Those figures count as 650 °C the 2 that didn't grow below that, and the 7 that didn't decompose (1 with graphite).", "Against the tabulated enthalpies of 26 whole reactions of 12 precursors (halides, carbonyls and RuO₄), for each molecule of precursor, the mean absolute error was 1.57 eV (47% of the mean size) in rev-vdW-DF2, 1.59 (47%) in r²SCAN+rVV10, 1.94 (57%) in optB88-vdW and 1.76 (52%) in RPBE. Every one was too far uphill in every method, so the methods' spread doesn't show this error. VASP repeated three of them in all but RPBE, and was a further 0.05 to 0.36 eV uphill (2% to 13% of the error). In rev-vdW-DF2, 93 differences between them of over 0.3 eV (5.1 on average) were 15% off, and 95% had the right sign. So rev-vdW-DF2 missed our pass mark (0.5 eV and 15%). For 3 that burn two precursors' ligands, the mean absolute error was 5.53 eV (8.9% of the mean size) in rev-vdW-DF2, 4.46 (7.1%) in r²SCAN+rVV10, 5.67 (9.1%) in optB88-vdW and 4.88 (7.8%) in RPBE. So rev-vdW-DF2 missed our pass mark (the same).", "Against 15 barriers of small molecules on Ru, Rh, Ir and NiAl, derived from measurements (three are those of functionals that match molecular beams, one of them RPBE), the mean absolute error was 0.41 eV (46% of the mean size) in rev-vdW-DF2, 0.50 (55%) in r²SCAN+rVV10, 0.35 (39%) in optB88-vdW and 0.16 (18%) in RPBE. On average rev-vdW-DF2 put the 7 from the gas 0.56 eV (77%) too low, the 5 splittings on the surface 0.29 eV (31%) too low and the 3 recombinations 0.28 eV (22%) too high. In rev-vdW-DF2, 29 differences between them of over 0.2 eV (0.87 on average) were 58% off, and 86% had the right sign. So rev-vdW-DF2 missed our pass mark (0.2 eV and 25%, with differences under 50% off and 85% right in sign). RPBE met it. Trends between faces are barely tested. No measured case had a halogen, a precursor or a large ligand, or was on Mo or a silicide.", "Against 9 binding energies of H, O and small molecules on Ru, Rh and Ir, derived from measurements, the mean absolute error was 0.33 eV (29% of the mean size) in rev-vdW-DF2, 0.49 (43%) in r²SCAN+rVV10, 0.33 (29%) in optB88-vdW and 0.29 (25%) in RPBE. In rev-vdW-DF2, all of them were too strong. RPBE's error is mostly that of NH₃ and two alkanes, which it binds too weakly or not at all. In rev-vdW-DF2, 7 differences between them of over 0.2 eV (0.61 on average) were 25% off, and 100% had the right sign. So rev-vdW-DF2 missed our pass mark (0.2 eV and 25%, with differences under 50% off and 85% right in sign). Trends between faces are barely tested. No measured case had a halogen, a precursor or a large ligand, or was on Mo or a compound."], "this_network": {"fragments": 34, "steps": {"with a saddle": 32, "with no saddle on their lowest proposed path": 1, "with an estimated top": 1, "dropped, since a fragment of theirs falls apart by itself": 1, "left out for want of a value": 1}, "layers": 9, "left_out": ["Mo(PF3)3* → Mo(PF3)2* + PF3*"]}, "how_steps_are_given": "Each functional's list is the reaction energy and the barrier (electronic, in eV), and log10 of the rate constant per second at 200, 300 and 400 °C. All are for the bare face, and count from reactants that lie apart, so crowding changes them. A rate is the constant times each reactant's coverage, and a landing's is for one site at its dose's pressure. The bonds and the prefactor are rev-vdW-DF2's, and the prefactor goes with the electronic barrier at 300 °C. The lists of fastest steps rank only scissions, chosen transfers and desorption, and not additions or most other reverse steps, which may be faster.", "cycle": {"no_result": "The steps that have a value don't close into a cycle that gives only the film and gases."}, "competing_reactions": {"fastest_steps_of_each_reactant_and_ligand": {"Mo(PF3)6*": [{"step": "Mo(PF3)6* → Mo(PF3)6(g)", "rev-vdW-DF2": [0.48, 0.48, 13.0, 13.1, 13.1], "r²SCAN+rVV10": [0.59, 0.59, 12.0, 12.9, 13.1], "optB88-vdW": [0.69, 0.69, 11.0, 12.0, 12.8], "RPBE": [-0.26, 0.0, 13.0, 13.1, 13.1], "log10_prefactor": 17.3}, {"step": "Mo(PF3)6* → Mo(PF3)5* + PF3*", "rev-vdW-DF2": [-0.85, 1.34, -0.8, 1.7, 3.4], "r²SCAN+rVV10": [-1.07, 1.42, -1.6, 1.0, 2.9], "optB88-vdW": [-0.8, 1.23, 0.4, 2.7, 4.3], "RPBE": [0.47, 1.61, -3.6, -0.6, 1.4], "bonds_at_the_saddle": "Mo–P 3.77 Å", "log10_prefactor": 13.5}], "SiH4*": [{"step": "SiH4* → SiH3* + H*, with no saddle by assumption", "note": "Many starts of SiH4* fell apart as they relaxed on the learned potential PET-MAD, so the simulation lets it split and rejoin with no saddle, beside any path that has one. DFT didn't test that.", "reaction_energy_eV": {"rev-vdW-DF2": -0.72, "r²SCAN+rVV10": -0.73, "optB88-vdW": -0.76, "RPBE": -0.71}}, {"step": "SiH4* → SiH3* + H*", "note": "Its top isn't a converged saddle, but is held where a learned potential's was.", "rev-vdW-DF2": [-0.72, 0.2, 10.9, 11.3, 11.6], "r²SCAN+rVV10": [-0.73, 0.23, 10.6, 11.1, 11.4], "optB88-vdW": [-0.76, 0.16, 11.4, 11.7, 11.9], "RPBE": [-0.71, 0.22, 10.7, 11.1, 11.4], "log10_prefactor": 13.1}, {"step": "SiH4* → SiH4(g)", "rev-vdW-DF2": [1.12, 1.12, 4.3, 6.3, 7.6], "r²SCAN+rVV10": [1.26, 1.26, 2.8, 5.1, 6.6], "optB88-vdW": [1.0, 1.0, 5.6, 7.3, 8.5], "RPBE": [0.52, 0.52, 10.7, 11.6, 12.2], "log10_prefactor": 16.1}], "PF3*": [{"step": "PF3* → PF3(g)", "rev-vdW-DF2": [1.23, 1.23, 4.4, 6.5, 7.9], "r²SCAN+rVV10": [1.5, 1.5, 1.5, 4.1, 5.9], "optB88-vdW": [1.23, 1.23, 4.4, 6.4, 7.9], "RPBE": [0.61, 0.61, 11.0, 12.0, 12.6], "log10_prefactor": 17.3}, {"step": "PF3* → PF2* + F*", "rev-vdW-DF2": [-1.05, 0.84, 3.8, 5.3, 6.4], "r²SCAN+rVV10": [-1.02, 0.93, 2.8, 4.5, 5.7], "optB88-vdW": [-1.05, 0.88, 3.4, 5.0, 6.1], "RPBE": [-1.06, 0.87, 3.5, 5.0, 6.2], "bonds_at_the_saddle": "P–F 1.93 Å", "log10_prefactor": 12.7}]}, "by_thermodynamics": {"about": "Each reactant's most favourable overall reaction by itself or with the film, whatever its rate, among the calculated solids and this network's gases, by rev-vdW-DF2's free energy at 300 °C.", "Mo(PF3)6": {"reaction": "17/8 Mo5Si3(s) + Mo(PF3)6(g) → 15/8 Mo3Si(s) + 6 MoP(s) + 9/2 SiF4(g)", "electronic energy, and free energy at 200, 300 and 400 °C with each gas at 1 bar, in eV": {"rev-vdW-DF2": [-16.1, -18.45, -18.89, -19.32], "r²SCAN+rVV10": [-16.38, -18.72, -19.16, -19.6], "optB88-vdW": [-16.5, -18.85, -19.29, -19.72], "RPBE": [-15.41, -17.76, -18.2, -18.63]}, "agreement": "The functionals agree on the sign at 300 °C, where they differ by up to 1.09 eV, or 6% of its mean size."}, "SiH4": {"reaction": "1/7 Mo5Si3(s) + SiH4(g) → 5/7 MoSi2(s) + 2 H2(g)", "electronic energy, and free energy at 200, 300 and 400 °C with each gas at 1 bar, in eV": {"rev-vdW-DF2": [-0.77, -1.26, -1.35, -1.44], "r²SCAN+rVV10": [-0.77, -1.25, -1.34, -1.44], "optB88-vdW": [-0.55, -1.04, -1.13, -1.22], "RPBE": [-0.56, -1.04, -1.13, -1.23]}, "agreement": "The functionals agree on the sign at 300 °C, where they differ by up to 0.22 eV, or 18% of its mean size."}}, "decomposition_in_the_gas": {"method": "Single points in Gaussian bases in our DFT code, on PBE0-D3(BJ) structures, for the single steps that a search with the learned potential OrbMol-v2 found likeliest. Saddles have transition-state theory's rates, and bonds that break without one a ceiling, from rejoining at every collision. The rates are for 10 Pa of the vapour in 100 Pa of N2, and are forward ones alone, so less is lost where the products rejoin. Surfaces, chains and routes of several steps aren't counted, and can be far faster. Against 5 measured rates of silanes' and aluminium alkyls' eliminations at high pressure, the rates were off by a mean factor of 18.1 in ωB97M-V, 19.8 in PBE0-D3(BJ) and 86.0 in r²SCAN-D4. As free-energy barriers, in ωB97M-V, 8 differences between them of over 0.2 eV (0.68 on average) were 29% off, and 100% had the right sign. So ωB97M-V missed our pass mark (tenfold, with differences under 50% off and 85% right in sign). No transition metal's rate was checked, nor the slowing at low pressure. These rates aren't in the simulation.", "Mo(PF3)6": {"fastest_at_400_°C": "Mo(PF3)6 → Mo(PF3)5 + PF3", "log10 of a ceiling on the calculated channels' forward rate per second at 200, 300 and 400 °C": {"ωB97M-V": [0.9, 4.5, 6.5], "PBE0-D3(BJ)": [0.1, 3.7, 6.2], "r²SCAN-D4": [0.7, 4.3, 6.5], "ωB97M(2)": [-0.1, 3.6, 6.1]}}, "SiH4": {"fastest_at_400_°C": "SiH4 → SiH2 + H2", "doubts": ["This molecule is one of the check's. At 837 °C and high pressure, ωB97M-V's rate for single molecules is 7.4 times too slow."], "log10 of the calculated channels' forward rate per second at 200, 300 and 400 °C": {"ωB97M-V": [-13.9, -9.4, -6.3], "PBE0-D3(BJ)": [-14.8, -10.2, -6.9], "r²SCAN-D4": [-15.2, -10.5, -7.2], "ωB97M(2)": [-14.9, -10.2, -7.0], "CCSD(T)": [-14.4, -9.8, -6.7]}}}}, "simulated_growth": {"no_result": "Whether it grows is unknown, since a step or a species that a cycle may need has no value."}}